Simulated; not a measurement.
{"formula": "BaYMgNbO6", "space_group": "P1", "property": "band gap under pressure", "method": {"name": "r²SCAN, from cells of slightly less and more volume with the shape and atoms relaxed, at 0 K", "program": "dft", "known_error": "In our tests of r²SCAN on nine mostly stiff crystals without moments, the gap's dE/d ln V was on average 1.0 eV from the measured one and its dE/dP 7 meV per GPa, though a soft crystal's error per GPa can be many times that."}, "notes": ["The remaining notes are on the crystal's structure and ground state.", "In a wide-gap oxide of Ti, V, Nb, Ta, Mo or W, the gap in r²SCAN is typically 0 to 15% below the measured edge of absorption, by our tests."], "values": {"gap_slope_with_pressure_meV_per_GPa": 10.9, "gap_slope_with_log_volume_eV": -1.52, "least_direct_gap_slope_with_log_volume_eV": -1.57, "hydrostatic_bulk_modulus_GPa": 139}, "structure": {"cell": {"a": 5.632, "b": 5.629, "c": 5.639, "alpha": 90.72, "beta": 118.94, "gamma": 119.8}, "sites": [["Ba", "1a", 0, 0, 0], ["Y", "1a", 0.003, 0.5294, 0.4745], ["Mg", "1a", 0.5039, 0.2551, 0.7528], ["Nb", "1a", 0.5042, 0.7502, 0.2547], ["O", "1a", 0.0132, 0.5259, 0.0676], ["O", "1a", 0.4436, 0.901, 0.9331], ["O", "1a", 0.4495, 0.5404, 0.5339], ["O", "1a", 0.5078, 0.4574, 0.0699], ["O", "1a", 0.6213, 0.1138, 0.4898], ["O", "1a", 0.9969, 0.9389, 0.4874]], "relaxed_in": "r²SCAN", "starting_structure": "a calculated one from the Alexandria database"}, "ground_state": {"method": "r²SCAN", "program": "dft", "energy_above_hull_meV_per_atom": 87, "band_gap_eV": 3.95, "magnetic_order": "none"}, "notes_on_the_results": {"notes": ["With 2% less and more volume (steps of 0.02 in ln V), and the shape and atoms relaxed, the pressure changes by +2.92 and −2.63 GPa, which is a bulk modulus of 139 GPa. Each 1% of volume changes a by 0.27%, b by 0.39% and c by 0.41%, and the angles too.", "The r²SCAN gap changes by +31 meV when squeezed and by −30 meV when stretched, so dE/d ln V is −1.52 eV and dE/dP is 10.9 meV per GPa.", "The least direct gap changes by +32 meV when squeezed and by −31 meV when stretched, so its dE/d ln V is −1.57 eV and its dE/dP is 11.3 meV per GPa."]}, "run_times": {"this_property": ["r²SCAN relaxation in a fixed cell, 9 runs (10 atoms, 7×7×7 k-mesh): from 17 s (3 steps) to 35 s (5 steps) on 16 vCPUs (AMD EPYC), summing to 4.3 min.", "r²SCAN single point with band energies, 3 runs (10 atoms, 4×4×4 k-mesh): from 23 s to 27 s (both of those: bands at 121 k-points) on 4 vCPUs (AMD EPYC), summing to 74 s.", "Together these used 73 vCPU-minutes."]}}